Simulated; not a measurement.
{"material": "amorphous SiO₂/largely crystalline HfO₂ with an oxide layer of 75% Yb and 25% Ba", "family": "dipole layers between amorphous silica and largely crystalline hafnia", "design": {"dopant": "Ba", "codopant": "Yb", "share": 75}, "added_cations_1e14_per_cm2": {"Ba": 1.81, "Yb": 5.44}, "method": "Learned potentials made this structure. NEP89 quenched the two films, and PET-MAD relaxed them, and then, with every mass set to 25 u, melted the middle of the stack at 5000 K, held it at 3200 K for 4.5 ps, cooled it to 1400 K in 9 ps and then to 100 K, and relaxed it. r²SCAN in VASP at 420 eV (PAW, Γ point, dipole correction) then relaxed it for up to 12 steps, towards 0.12 eV/Å. Atoms tagged 0 stayed where the potentials put them, and those tagged 2 moved as one body. A threshold shift is the vacuum step of a blank, which is the same stack with a layer of HfO₂, less this stack's. The learned potential is poor for open 4f shells, so it melted Lu in place of Yb, and only the DFT relaxation tells the two apart. There Yb is trivalent, with its 4f electrons held in the core, so their levels are left out of the gap. Our DFT code has no PAW file of Eu, Gd or Yb with 4f in the core, so VASP calculated these cells. The undoped ones are our DFT code's.", "check_against_measurements": "This method missed its check: for six elements, differences between mean shifts were 0.32 V off, where 0.25 was allowed and predicting no change gives 0.44. That supports a large change's direction, and not its size. The other quantities are unchecked. No measured shift was compared for Ba. No measured shift was compared for Yb.", "limits": "There is no silicon channel, gate metal or fixed charge, and the layer was put at the interface by hand. The potentials have no explicit long-range electrostatics. PET-MAD's energies favour large dipoles more than r²SCAN's do, so it probably exaggerates differences between layers. The slab's free faces can set its gap. The melt's height is fixed by an assumed volume for each oxide, which the added thickness mostly repeats.", "note": "This is one small glass. Its step scatters from glass to glass by 0.6 to 1.2 V, depending on the layer, so only the mean of many is a prediction. A state's shares are of its weight inside VASP's PAW spheres, and another division would give other shares.", "zero_of_the_shifts": "The blank only adds HfO₂ to HfO₂, which should shift nothing, yet its vacuum step lies 0.26 ± 0.05 V from that of the stack with no layer, for an unknown cause. So the zero of these shifts is unsure by about that much, and those from the blank were mostly more negative than the measured ones.", "threshold_shift_of_all_cells_V": {"mean": -0.688, "standard_error": 0.084, "cells": 128, "mean_from_the_stack_with_no_layer": -0.423}, "r2SCAN": {"vacuum_step_hafnia_less_silica_eV": -0.193, "slab_gap_eV": 4.367, "highest_filled_state_shares": {"O": 0.94, "Si": 0.0, "Hf": 0.05, "Yb": 0.01, "Ba": 0.0}, "lowest_empty_state_shares": {"O": 0.54, "Si": 0.29, "Hf": 0.04, "Yb": 0.1, "Ba": 0.03}, "threshold_shift_V": -0.823, "largest_force_left_eV_per_angstrom": 0.652, "dopants": {"Ba": {"effective_coordination_number": 6.31, "oxygen_bond_angstrom": 2.74, "share_of_its_oxygens_on_Si": 0.79, "share_of_its_oxygens_on_Hf": 0.29}, "Yb": {"effective_coordination_number": 5.25, "oxygen_bond_angstrom": 2.198, "share_of_its_oxygens_on_Si": 0.44, "share_of_its_oxygens_on_Hf": 0.67}}, "Si_O_Si_bridges": 41, "oxygens_on_one_Si": 14, "O_O_bonds": 0}, "structure_from_the_learned_potentials": {"cell_angstrom": [10.5, 10.5, 29.0], "elements": "O Si O O O Si Si Si Si O O Si O O O O Si O O O O O O Si O Si O O O O O Si O O O O Si O O Si O O Si O Si Si O O O Si Si Si Si O Si Si O Si O O O Si Si O O O O O O O O O O Hf O O O Hf Hf Hf O O O Hf O O O O Hf Hf Hf Hf O Hf Hf O O O O O Hf Hf O O O Hf Hf Hf O O O O O O O Hf O O O O O O O Hf O O Hf Hf Hf O O Hf O O O O Hf O O O O O O Hf O Yb O O O Yb Ba O O O O Ba O Yb Yb O O Yb Yb", "tags": "1001110111111100000110001101011101111010101110000101000111010000011100012222111221212111111121221122212122212222111211122112121221112211221122121111111111111111111", "positions_angstrom": [[8.302, 8.446, 13.193], [4.524, 10.298, 5.724], [1.972, 4.996, 6.27], [3.224, 10.356, 9.795], [2.201, 5.109, 10.591], [6.155, 3.551, 11.293], [3.104, 3.962, 6.84], [1.567, 6.609, 14.269], [6.996, 8.92, 12.462], [1.16, 8.721, 9.96], [9.374, 2.95, 14.049], [1.493, 0.725, 13.286], [3.271, 8.866, 11.933], [7.163, 4.67, 10.696], [4.598, 0.019, 7.362], [3.506, 0.895, 5.06], [0.924, 6.164, 6.735], [7.426, 4.479, 6.117], [9.435, 8.549, 8.434], [10.422, 4.289, 11.817], [7.315, 10.39, 11.713], [1.912, 10.171, 6.665], [0.801, 6.593, 8.304], [9.848, 1.529, 6.068], [0.463, 7.613, 14.895], [6.795, 5.88, 16.419], [3.828, 8.836, 5.5], [9.229, 1.906, 11.67], [4.62, 3.964, 6.173], [4.605, 3.808, 10.687], [4.536, 6.348, 9.997], [0.116, 7.662, 9.31], [3.237, 8.404, 8.018], [1.161, 2.315, 12.952], [6.972, 3.804, 18.617], [1.319, 6.374, 12.672], [2.223, 9.491, 10.922], [7.57, 10.186, 7.317], [8.869, 7.934, 16.407], [2.565, 8.672, 6.544], [5.709, 2.071, 15.957], [9.697, 3.078, 6.475], [10.147, 2.898, 12.618], [6.442, 7.805, 11.386], [5.803, 7.397, 9.961], [2.15, 1.126, 5.943], [9.974, 0.565, 7.381], [9.91, 5.659, 6.351], [6.497, 2.114, 6.704], [3.666, 4.955, 9.868], [7.138, 0.727, 6.133], [8.054, 1.095, 10.908], [8.919, 4.444, 6.823], [8.658, 4.427, 8.441], [4.135, 9.626, 8.647], [7.279, 5.032, 9.118], [5.396, 8.865, 9.336], [0.817, 5.585, 11.371], [6.092, 4.233, 8.319], [1.343, 0.075, 11.778], [2.488, 2.455, 6.839], [8.942, 10.105, 8.199], [6.124, 3.7, 6.776], [1.508, 7.546, 6.061], [8.492, 1.073, 5.289], [6.96, 6.635, 9.055], [8.66, 0.395, 9.589], [10.308, 6.6, 10.533], [3.309, 4.565, 8.305], [6.03, 0.002, 5.188], [0.724, 1.404, 5.211], [6.763, 2.119, 10.645], [3.52, 2.822, 22.122], [5.27, 3.939, 22.403], [0.023, 5.349, 21.921], [5.263, 5.31, 23.872], [1.781, 6.662, 20.119], [7.099, 0.017, 19.808], [7.002, 5.457, 19.792], [7.023, 1.356, 23.512], [7.02, 0.099, 21.93], [8.743, 1.373, 20.028], [1.769, 0.06, 23.884], [5.361, 2.942, 17.792], [7.017, 8.073, 22.113], [5.237, 9.788, 20.242], [1.694, 9.377, 20.312], [0.014, 9.24, 18.335], [1.709, 8.035, 18.715], [3.378, 0.201, 19.799], [0.043, 5.449, 19.806], [10.09, 1.76, 15.84], [3.508, 5.35, 21.921], [8.781, 2.852, 18.614], [8.774, 3.938, 22.406], [8.767, 5.312, 23.873], [8.534, 0.327, 15.645], [5.191, 4.302, 20.304], [8.775, 0.06, 23.882], [5.27, 0.061, 23.886], [5.268, 9.191, 22.413], [3.563, 5.44, 19.646], [3.517, 0.098, 21.929], [0.13, 6.724, 18.09], [0.022, 2.823, 22.124], [3.514, 6.601, 23.506], [1.77, 3.94, 22.409], [10.46, 0.237, 19.727], [0.022, 0.1, 21.925], [0.016, 8.074, 22.116], [5.274, 2.503, 23.932], [1.762, 7.753, 23.936], [6.963, 9.111, 18.216], [5.878, 4.514, 16.317], [8.776, 6.661, 19.96], [3.521, 1.353, 23.512], [8.616, 2.984, 16.526], [8.84, 4.148, 20.291], [1.162, 5.244, 15.079], [1.773, 2.502, 23.94], [5.268, 7.75, 23.934], [2.987, 0.485, 13.854], [10.211, 1.411, 17.931], [7.015, 6.603, 23.502], [1.435, 2.474, 16.187], [7.013, 5.349, 21.917], [4.927, 8.103, 17.821], [8.768, 9.191, 22.409], [0.022, 1.352, 23.513], [1.644, 1.339, 19.81], [7.684, 6.12, 17.8], [8.807, 8.012, 18.413], [7.024, 2.824, 22.119], [8.764, 7.753, 23.933], [8.739, 9.343, 20.198], [10.425, 4.094, 18.283], [1.766, 9.191, 22.41], [3.516, 8.074, 22.122], [3.996, 1.65, 18.6], [6.755, 1.311, 18.304], [1.767, 5.311, 23.883], [8.771, 2.503, 23.939], [3.274, 9.35, 18.328], [0.016, 6.605, 23.506], [3.074, 7.081, 14.52], [9.45, 9.095, 14.755], [5.774, 7.099, 16.306], [5.443, 6.724, 19.386], [7.917, 5.511, 15.268], [9.906, 6.005, 16.154], [4.705, 0.764, 11.868], [6.113, 3.368, 12.888], [4.851, 9.47, 16.231], [3.275, 6.863, 18.029], [3.617, 4.134, 17.997], [3.226, 3.803, 15.019], [5.766, 9.372, 13.417], [7.251, 3.436, 14.883], [3.932, 8.985, 14.334], [0.361, 0.286, 14.368], [1.846, 4.183, 20.163], [1.814, 2.842, 18.315], [6.586, 0.164, 16.463]]}, "structure_after_r2SCAN": {"cell_angstrom": [10.5, 10.5, 29.0], "elements": "O Si O O O Si Si Si Si O O Si O O O O Si O O O O O O Si O Si O O O O O Si O O O O Si O O Si O O Si O Si Si O O O Si Si Si Si O Si Si O Si O O O Si Si O O O O O O O O O O Hf O O O Hf Hf Hf O O O Hf O O O O Hf Hf Hf Hf O Hf Hf O O O O O Hf Hf O O O Hf Hf Hf O O O O O O O Hf O O O O O O O Hf O O Hf Hf Hf O O Hf O O O O Hf O O O O O O Hf O Yb O O O Yb Ba O O O O Ba O Yb Yb O O Yb Yb", "tags": "1001110111111100000110001101011101111010101110000101000111010000011100012222111221212111111121221122212122212222111211122112121221112211221122121111111111111111111", "positions_angstrom": [[8.299, 8.446, 12.973], [4.524, 10.298, 5.724], [1.972, 4.996, 6.27], [3.218, 10.323, 9.802], [2.096, 5.218, 10.59], [6.002, 3.455, 11.093], [3.104, 3.962, 6.84], [1.26, 6.588, 14.181], [6.907, 8.949, 12.454], [1.167, 8.62, 9.933], [9.137, 2.943, 13.819], [1.299, 0.654, 13.166], [3.214, 8.783, 11.902], [7.093, 4.578, 10.682], [4.598, 0.019, 7.362], [3.506, 0.895, 5.06], [0.924, 6.164, 6.735], [7.426, 4.479, 6.117], [9.435, 8.549, 8.434], [10.326, 4.269, 11.67], [7.117, 10.438, 11.7], [1.912, 10.171, 6.665], [0.801, 6.593, 8.304], [9.848, 1.529, 6.068], [0.533, 7.78, 14.988], [6.222, 5.779, 15.98], [3.828, 8.836, 5.5], [9.057, 1.941, 11.477], [4.62, 3.964, 6.173], [4.46, 3.819, 10.597], [4.465, 6.373, 9.974], [0.065, 7.647, 9.278], [3.237, 8.404, 8.018], [0.991, 2.253, 12.778], [6.446, 3.601, 18.167], [0.898, 6.54, 12.578], [2.193, 9.438, 10.873], [7.57, 10.186, 7.317], [8.41, 7.594, 15.969], [2.565, 8.672, 6.544], [5.307, 1.905, 15.481], [9.697, 3.078, 6.475], [9.992, 2.882, 12.442], [6.245, 7.837, 11.439], [5.743, 7.4, 9.971], [2.15, 1.126, 5.943], [9.974, 0.565, 7.381], [9.91, 5.659, 6.351], [6.497, 2.114, 6.704], [3.556, 5.014, 9.857], [7.138, 0.727, 6.133], [7.877, 1.071, 10.81], [8.919, 4.444, 6.823], [8.658, 4.427, 8.441], [4.135, 9.626, 8.647], [7.276, 5.026, 9.134], [5.408, 8.847, 9.28], [0.633, 5.628, 11.291], [6.092, 4.233, 8.319], [1.248, 0.013, 11.647], [2.488, 2.455, 6.839], [8.942, 10.105, 8.199], [6.124, 3.7, 6.776], [1.508, 7.546, 6.061], [8.492, 1.073, 5.289], [6.942, 6.624, 9.125], [8.583, 0.3, 9.596], [10.095, 6.563, 10.403], [3.309, 4.565, 8.305], [6.03, 0.002, 5.188], [0.724, 1.404, 5.211], [6.588, 2.046, 10.409], [2.962, 2.652, 21.599], [4.712, 3.769, 21.881], [-0.534, 5.179, 21.399], [4.706, 5.14, 23.35], [1.26, 6.505, 19.592], [6.57, -0.174, 19.296], [6.446, 5.281, 19.306], [6.465, 1.186, 22.99], [6.463, -0.071, 21.408], [8.189, 1.173, 19.517], [1.211, -0.11, 23.362], [4.853, 2.726, 17.343], [6.46, 7.903, 21.591], [4.688, 9.535, 19.665], [1.126, 9.186, 19.791], [-0.541, 9.128, 17.791], [1.166, 7.878, 18.172], [2.824, 0.028, 19.308], [-0.476, 5.323, 19.335], [9.705, 1.691, 15.494], [2.951, 5.18, 21.399], [8.271, 2.708, 18.192], [8.216, 3.768, 21.884], [8.209, 5.142, 23.351], [8.232, 0.193, 15.387], [4.646, 4.124, 19.801], [8.218, -0.11, 23.36], [4.713, -0.11, 23.364], [4.71, 9.02, 21.891], [3.042, 5.299, 19.147], [2.959, -0.072, 21.407], [-0.428, 6.6, 17.685], [-0.535, 2.653, 21.601], [2.956, 6.431, 22.984], [1.213, 3.77, 21.887], [9.937, 0.066, 19.241], [-0.536, -0.07, 21.403], [-0.541, 7.904, 21.594], [4.716, 2.333, 23.41], [1.205, 7.583, 23.414], [6.494, 8.938, 17.724], [5.336, 4.383, 15.904], [8.223, 6.488, 19.496], [2.964, 1.183, 22.99], [8.193, 2.902, 16.148], [8.327, 3.981, 19.797], [0.642, 5.212, 14.804], [1.215, 2.332, 23.417], [4.71, 7.58, 23.412], [2.746, 0.313, 13.776], [9.813, 1.378, 17.573], [6.458, 6.433, 22.98], [1.025, 2.411, 15.805], [6.455, 5.179, 21.395], [4.408, 8.03, 17.487], [8.211, 9.021, 21.887], [-0.535, 1.181, 22.991], [1.13, 1.152, 19.392], [7.094, 5.958, 17.377], [8.282, 7.826, 17.952], [6.467, 2.654, 21.596], [8.206, 7.582, 23.411], [8.217, 9.172, 19.706], [9.867, 4.064, 17.735], [1.208, 9.021, 21.887], [2.958, 7.903, 21.6], [3.454, 1.506, 18.165], [6.189, 1.108, 17.811], [1.209, 5.141, 23.361], [8.214, 2.333, 23.417], [2.7, 9.205, 17.838], [-0.541, 6.434, 22.984], [2.878, 6.678, 14.258], [9.314, 8.977, 14.687], [5.226, 7.029, 15.871], [4.895, 6.549, 18.961], [7.362, 5.378, 14.859], [9.34, 5.557, 15.914], [4.544, 0.83, 12.054], [5.889, 3.147, 12.658], [4.364, 9.377, 15.948], [2.786, 6.733, 17.574], [3.11, 3.984, 17.537], [2.829, 3.876, 14.737], [5.756, 9.375, 13.552], [6.822, 3.312, 14.59], [3.753, 8.625, 14.084], [0.064, 0.254, 14.127], [1.273, 4.026, 19.678], [1.33, 2.676, 17.92], [6.164, -0.048, 15.922]]}, "run_times": ["melt and quench of 2 cells with the learned potential PET-MAD, 64 runs (163 atoms): 3,443 to 9,035 s each on 4 vCPUs (AMD EPYC, Intel Xeon).", "r²SCAN relaxation in VASP, 128 runs (163 atoms): 1,469 to 5,126 s each on 16 vCPUs (AMD EPYC, Intel Xeon).", "HSE06 single point in VASP, 4 runs (163 atoms): 1,320 to 2,649 s each on 16 vCPUs (AMD EPYC, Intel Xeon)."]}